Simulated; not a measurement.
{"property": "adsorption energy", "adsorbate": "SiF2", "adsorbate_name": "silicon difluoride", "adsorbate_formula": "F2Si", "surface": "bare Cu(111)", "series": ["Adsorption of SiFx on bare Cu(111), changing the number of F", "Adsorption of SiF2 on the close-packed faces of bare metals, changing the metal", "Adsorption of SiF2 on the metals, nitrides and oxides that meet in selective deposition, changing the surface"], "definition": "The energy of the slab with one adsorbate, less those of the relaxed clean slab and the free adsorbate, so that a negative one means binding. It has no zero-point, thermal or spin–orbit term.", "method": "Plane-wave PAW DFT, with a dipole correction and Gaussian smearing of 0.2 eV, extrapolated to none. r²SCAN+rVV10 relaxed the slabs at a cutoff of 570 eV with a shifted 2×2 mesh, and their energies are single points with a shifted 4×4 mesh. rev-vdW-DF2 and vdW-DF2 each relaxed the lowest structure and its references again, with no search of its own (so a looser form may be lower in it) and with the slab scaled to its own lattice, at 510 eV (570 for vdW-DF2). The free adsorbate is in a box, at Γ with 0.01 eV of smearing. The DFT code's cutoffs are the middle of a smooth edge, and its single points have its search for lower electronic states. The slab's runs have no spin.", "slab": "The slab was cut from the bulk crystal, with 4 atomic layers. The lowest 2 are held at the bulk's places. Its cell has 64 Cu, and one adsorbate on one side, which is 1.14 per nm².", "search": "The learned potential PET-MAD with D3 and another learned potential proposed poses from 208 starts and 24 further moves. DFT took a few steps in 6 trials, and went on to relax 1. The search was for the whole molecule, and didn't look for its reactions, whose products may lie much lower. Starts were put in contact, so a barrier may lie between the gas and a structure here.", "known_errors": "Against 21 measured energies of atoms, CH₃, CO and NO on late transition metals, most at a higher coverage than ours, r²SCAN+rVV10 failed our check. It missed them by 0.55 eV on average (23% of their mean), always binding too strongly, and changes between like cases by 0.14 eV (38%). The other methods' errors in the energies were 20% in rev-vdW-DF2, 8% in vdW-DF2 and 8% in RPBE. For CO and NO alone r²SCAN+rVV10's error was 51%, and it put CO on another site on 4 of 5 metals where it is measured on top. None of those adsorbates had F or Si. Against the RPA on its own structures, on Cu, Ru, Mo and TiN, r²SCAN+rVV10 bound molecules more strongly by 0.42 eV on average (44%, in 38 cases), and atoms and radicals by 0.45 eV (12%, in 17). rev-vdW-DF2 did so by 21% and 13%. In 70 random cases, two searches that were at least as thorough as this one differed by over 0.05 eV in five (by up to 1.2 eV, or about 50%), and in a sixth only one of them found a minimum with the molecule whole. So a lower structure is missed in a few per cent or more. In 25 cases, 1.3 to 2 times the area moved the energy by 0.02 eV on average (1%), and 0.19 at most. On ten metallic faces two more held layers moved CO's and O's energies by 0.06 eV on average (2%), and by 0.13 at most.", "adsorption_energy_eV": {"r²SCAN+rVV10": -2.15, "rev-vdW-DF2": -1.64, "vdW-DF2": -0.91}, "agreement": "The 3 functionals agree on the sign. They span 1.24 eV, or 58% of r²SCAN+rVV10's value.", "in_r²SCAN+rVV10": {"geometry": {"about": "A bond here is a distance within 0.4 Å of the sum of two covalent radii, or 0.3 Å with H.", "binding": "Its Si is bonded to 3 Cu of the surface, in a hollow with no atom of the next layer beneath it.", "bonds_to_the_surface": {"adsorbate Si (which had bonds to 2 F) to surface Cu": {"ang": [2.27, 2.27, 2.83], "bond_index_ICOBI": [0.42, 0.42, 0.11]}}, "height_of_its_lowest_Si_over_the_outermost_Cu_ang": 1.87, "its_most_changed_bonds_free_and_adsorbed_ang": {"Si–F": [[1.599, 1.593], [1.599, 1.593]]}, "angles_free_and_adsorbed_deg": {"at its bonded Si": [[100.6], [101.2]]}, "largest_move_in_the_slab_but_for_H_ang": {"Cu": 0.04}, "shortest_distance_to_its_periodic_images_ang": 8.03}, "parts_of_the_energy_eV": {"straining_the_slab": 0.02, "straining_the_adsorbate": 0.0, "joining_the_two_in_those_shapes": -2.17}, "rVV10's_term_within_the_whole_eV": -0.24, "bader_charges_e": {"net_on_the_adsorbate's_atoms": 0.14, "at_its_closest_bonds_before_and_after": {"adsorbate Si (which had bonds to 2 F)": [1.75, 1.89], "surface Cu": [-0.03, -0.16]}}, "dipole_of_the_free_adsorbate_debye": 0.97, "work_function_clean_and_covered_eV": [4.93, 5.26], "d_band_centre_of_the_clean_site_from_the_fermi_level_eV": {"Cu": -2.6}, "vibrations": {"about": "Harmonic and unscaled. The slab is fixed but for atoms bonded to the adsorbate (unless 6.5 or more times as heavy as their partner), so some modes are partly the slab's. The zero-point change is with all of it fixed. The adsorbed list has only modes with over 12% of their kinetic energy on the adsorbate. Modes against the surface are rough, and those under 100 cm⁻¹ aren't listed.", "free_per_cm": [864, 845, 340], "adsorbed_per_cm": [883, 856, 385, 255, 237, 187, 183, 116, 112], "change_of_zero_point_energy_on_adsorption_eV": 0.05}, "structure": {"about": "In Å, from the slab's nearest atom, with z along the outward normal.", "cell_ang": [[10.07, 0.0, 0.0], [-5.035, 8.721, 0.0], [0.0, 0.0, 23.0]], "adsorbate": ["Si -0.69 -1.10 1.86", "F -1.76 -0.48 2.86", "F 0.37 -1.71 2.88"], "nearest_atoms_of_the_slab": ["Cu 0.00 0.00 0.00", "Cu -1.30 -2.24 0.00", "Cu -2.54 -0.03 -0.01", "Cu 1.24 -2.21 0.00", "Cu -3.80 -2.22 -0.01", "Cu -1.27 2.16 -0.01", "Cu -0.02 -4.40 -0.01", "Cu 2.50 -0.02 -0.01", "Cu -0.01 -1.49 -2.07", "Cu -2.54 -4.40 -0.01"]}}, "as_the_other_functionals_relaxed_it": {"rev-vdW-DF2": {"lattice_longer_by_percent": 1.3, "binding": "Its Si is bonded to 2 Cu of the surface.", "bond_from_its_Si_to_Cu_ang": 2.29}, "vdW-DF2": {"lattice_longer_by_percent": 5.4, "binding": "Its Si is bonded to 2 Cu of the surface.", "bond_from_its_Si_to_Cu_ang": 2.36}}, "orbital_levels_from_the_vacuum_eV": {"about": "An empty level within 1.2 eV of the vacuum is left out.", "r²SCAN+rVV10": {"free_adsorbate": {"highest_filled": -7.35, "lowest_empty": -2.88}}}, "runs_below": "They are those on the slab with its adsorbate, and any that ran out of memory. The references' had like inputs, and are left out with their warnings. The first steps were stopped after six on purpose, which the DFT code can call a failure.", "run_times": ["relaxations with a learned potential, and not DFT (67 atoms): 14 s on one shared H100.", "search for poses with the learned potential PET-MAD-S 1.6.0 and D3 (67 atoms): 367 s on 16 vCPUs (Intel Xeon).", "r²SCAN+rVV10 first steps from several poses in the DFT code, 2 runs (67 atoms): 295 to 620 s each on 8 vCPUs (AMD EPYC).", "r²SCAN+rVV10 forces at displaced structures, for vibrations, in the DFT code (67 atoms): 1,990 s on 8 vCPUs (AMD EPYC).", "r²SCAN+rVV10 single point (67 atoms): 820 s on 8 vCPUs (AMD EPYC).", "rev-vdW-DF2 relaxation (67 atoms): 83 s on 8 vCPUs (AMD EPYC).", "rev-vdW-DF2 single point (67 atoms): 112 s on 8 vCPUs (AMD EPYC).", "vdW-DF2 relaxation (67 atoms): 152 s on 8 vCPUs (AMD EPYC).", "vdW-DF2 single point (67 atoms): 116 s on 16 vCPUs (Intel Xeon)."]}